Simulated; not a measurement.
{"formula": "Ca3Zn2Ga9", "space_group": "Immm", "property": "orbital make-up of the electronic states", "method": {"name": "r²SCAN, with Löwdin's projections of the states", "program": "our DFT code", "known_error": "In our tests on 61 crystals, our DFT code and VASP agreed within 0.05 eV on a centre and 1 point on a share nine times in ten, but another choice of orbitals often changes a share by 10 to 60% of itself, and typically moves a centre by 0.1 eV, or by 0.3 for an early metal's d and 0.7 for a metal's p."}, "notes": ["Our DFT code projects the states on free atoms' orbitals, made orthogonal by Löwdin's method, and our own script averages over energy, so counts and shares are approximate.", "A shell's centre is the mean energy of the middle 80% of its filled states, over all its element's atoms, and its marks are the means around their 10% and 90% points. Its count includes its share of the bonds, so a formally empty shell has one too.", "In our tests against measurement (in arXiv:1505.05245 and arXiv:2007.11150), r²SCAN put the d states of Zn and Cd 1.6 to 3.2 eV too high.", "Energies are from the Fermi level, and states are counted down to −17 eV. A shell may have gaps between its marks, so its centre is a mean and needn't be a level. Weight in a distant band can pull a mark far out, and the centre too.", "Densities of states are of both spins, and are converged to about 5%, except beside narrow peaks and in dips. Those at the Fermi level are averaged over about 0.1 eV, so beside a steep edge they take in its tail.", "The rest of the states lies in shells that aren't named, such as most elements' outer s, or in no orbital, as between the atoms. Most metals' empty p shells aren't projected on, so their neighbours' counts and shares take in part of that weight.", "The empty d shell of Ca is projected on for the shares, and not for the counts.", "The d shell of Ca is wide enough to take in part of the neighbours' states, so its weight at the Fermi level can be too high."], "structure": {"cell": {"a": 4.279, "b": 9.83, "c": 12.688}, "sites": [["Ca", "2a", 0, 0, 0], ["Ca", "4i", 0, 0, 0.3109], ["Zn", "4h", 0, 0.2049, 0.5], ["Ga", "2d", 0.5, 0, 0.5], ["Ga", "8l", 0, 0.2783, 0.1438], ["Ga", "8l", 0, 0.3702, 0.341]], "relaxed_in": "r²SCAN", "starting_structure": "a calculated one from the Alexandria database"}, "values": {"filled_shells": {"Zn 3d": {"electrons_per_atom": 10.0, "centre_eV": -7.88, "lower_mark_eV": -8.2, "upper_mark_eV": -7.5}, "Ga 4s": {"electrons_per_atom": 1.2, "centre_eV": -6.64, "lower_mark_eV": -9.9, "upper_mark_eV": -2.1}, "Ga 4p": {"electrons_per_atom": 2.5, "centre_eV": -3.46, "lower_mark_eV": -8.1, "upper_mark_eV": -0.9}}, "states_at_the_fermi_level_per_eV_per_atom": 0.31, "mean_states_per_eV_per_atom_in_ranges_from_the_fermi_level": {"−1.5 to 0 eV": 0.3, "−0.3 to 0 eV": 0.3, "0 to 0.3 eV": 0.32, "0 to 1.5 eV": 0.32}, "shares_at_the_fermi_level_percent": {"Ga 4p": 50, "Ca 3d": 23, "Ga 4s": 15, "Zn 3d": 1, "the rest": 11}, "states_at_the_fermi_level_per_eV_per_atom_of_its_element": {"Ca 3d": 0.33, "Zn 3d": 0.012, "Ga 4s": 0.071, "Ga 4p": 0.24}}, "ground_state": {"method": "r²SCAN", "program": "our DFT code", "energy_above_hull_meV_per_atom": 50, "magnetic_order": "none"}, "notes_on_the_results": {"notes": ["Within 1.5 eV of the Fermi level the density of states, per eV and atom and averaged over about 0.1 eV, is highest (0.43) at the upper end of that range. Within 1.5 eV of the Fermi level it is lowest (0.26) at −0.80 eV."]}, "run_times": {"this_property": ["Our DFT code, r²SCAN single point with density of states, 2 runs (14 atoms, 9×9×9 k-mesh, 17×17×17 k-mesh for the density of states): 68 s to 2.0 min each on 16 vCPUs (AMD EPYC).", "Of these, the runs added for the analysis of the shells (methods run: r²SCAN) used 18 vCPU-minutes.", "Of these, the runs added for the analysis of the Fermi level (methods run: r²SCAN) used 32 vCPU-minutes.", "A calculation may also rest on runs that weren't added for it."]}}